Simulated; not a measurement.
{"formula": "Mg2CdBr6·12H2O", "space_group": "R-3", "property": "electric field gradients and quadrupole couplings", "method": {"name": "r²SCAN+rVV10", "program": "dft", "known_error": "In our tests on 74 crystals, 83 quadrupole couplings of various elements lay typically 10% from the measured ones, and within 25% four times in five, though small ones can be far off."}, "notes": ["The gradients are for atoms at rest. Vzz is the tensor's principal value of largest size. A coupling is the size of eQVzz/h, for the isotope's tabulated quadrupole moment Q (Stone, IAEA, INDC(NDS)-0833, 2021). A site's number counts its element's sites in the structure's order.", "Our tests had no ²H. Where water or a CH₃, NH₃ or NH₄ group turns, a measured coupling is an average, and can be far smaller.", "The remaining notes are on the crystal's structure and ground state.", "In a crystal of molecules, the gap in r²SCAN+rVV10 was typically 35 to 45% narrower than by G₀W₀ in our tests."], "structure": {"cell": {"a": 10.227, "c": 17.784}, "sites": [["Mg", "6c", 0, 0, 0.323], ["Cd", "3a", 0, 0, 0], ["O", "18f", 0.0673, 0.1912, 0.3861], ["O", "18f", 0.07, 0.1874, 0.7437], ["H", "18f", -0.0022, 0.7799, 0.588], ["H", "18f", 0.0315, 0.1805, 0.7947], ["H", "18f", 0.0536, 0.5546, 0.4084], ["H", "18f", 0.0872, 0.8292, 0.4011], ["Br", "18f", 0.0757, 0.8273, 0.0926]], "relaxed_in": "r²SCAN+rVV10", "starting_structure": "a calculated one from the Materials Project"}, "values": {"sites": {"Mg": {"Vzz_1e21_V_per_m2": 0.012, "asymmetry": 0.0, "isotope": "25Mg", "quadrupole_coupling_size_MHz": 0.06, "highest_NQR_line_MHz": 0.018}, "Cd": {"Vzz_1e21_V_per_m2": -0.57, "asymmetry": 0.0}, "O1": {"Vzz_1e21_V_per_m2": -16.1, "asymmetry": 0.7, "isotope": "17O", "quadrupole_coupling_size_MHz": 9.95, "highest_NQR_line_MHz": 2.76}, "O2": {"Vzz_1e21_V_per_m2": -14.8, "asymmetry": 0.73, "isotope": "17O", "quadrupole_coupling_size_MHz": 9.15, "highest_NQR_line_MHz": 2.53}, "H1": {"Vzz_1e21_V_per_m2": 4.0, "asymmetry": 0.13, "isotope": "2H", "quadrupole_coupling_size_MHz": 0.276, "highest_NQR_line_MHz": 0.217}, "H2": {"Vzz_1e21_V_per_m2": 3.66, "asymmetry": 0.14, "isotope": "2H", "quadrupole_coupling_size_MHz": 0.253, "highest_NQR_line_MHz": 0.198}, "H3": {"Vzz_1e21_V_per_m2": 3.82, "asymmetry": 0.13, "isotope": "2H", "quadrupole_coupling_size_MHz": 0.264, "highest_NQR_line_MHz": 0.207}, "H4": {"Vzz_1e21_V_per_m2": 4.14, "asymmetry": 0.13, "isotope": "2H", "quadrupole_coupling_size_MHz": 0.286, "highest_NQR_line_MHz": 0.224}, "Br": {"Vzz_1e21_V_per_m2": 10.9, "asymmetry": 0.4, "Vzz_axis": "at 72° to the line to its nearest atom, an H", "isotope": "79Br", "quadrupole_coupling_size_MHz": 81.4, "highest_NQR_line_MHz": 41.8}}}, "ground_state": {"method": "r²SCAN+rVV10", "program": "dft", "energy_above_hull_meV_per_atom": 0, "magnetic_order": "none"}, "notes_on_the_results": {"notes": ["By Löwdin's projections, Br's p orbital along the axis of Vzz holds 1.85 electrons, and the two across it 1.89 each on average. These counts move charge from anions to cations, so they compare only between sites with like neighbours, and to about 0.03 electron. In our tests an imbalance of under 0.2 electron followed the gradient poorly."]}, "run_times": {"this_property": ["r²SCAN+rVV10 single point with electric field gradients (45 atoms, 80 k-points): 13 s on 16 vCPUs (AMD EPYC).", "r²SCAN+rVV10 single point (45 atoms, 80 k-points): 16 s on 16 vCPUs (AMD EPYC).", "Together these used 7.7 vCPU-minutes."]}}